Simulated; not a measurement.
{"step": "SiIOC(CH3)(CHC(CH3)(O))* → SiOC(CH3)(CHC(CH3)(O))* + I*", "face": "CoSi₂(110)", "about": "Part of a network of reactions for the thermal atomic layer deposition of CoSi2 on itself. The slab was cut from the crystal at rev-vdW-DF2's lattice (a = 5.349 Å), and is 7.6 Å thick, with its lowest 60% of atoms held and Co and Si outermost. In rev-vdW-DF2 its surface energy is 16% above that of the lowest face that was tried, (111), at chemical potentials midway between those of the film's equilibria with its two neighbouring solids. In rev-vdW-DF2's tests of this slab with Cl, CO and an adatom, a finer k-mesh than the energies' moved an energy of adsorption by up to 0.03 eV (1.8%), a wider cell (where the site was the same) by 0.02 eV (1.3%), and more held layers by 0.03 eV (1.8%), where the percentages are of those energies' mean size.", "method": "Plane-wave PAW DFT in our DFT code. rev-vdW-DF2 made the structures and vibrations, from starts that learned potentials proposed, and r²SCAN+rVV10, optB88-vdW and RPBE are single points on those structures. optB88-vdW is close kin to rev-vdW-DF2, so their agreement shows little, and RPBE has no dispersion, so it binds large fragments too weakly. A star marks what is adsorbed. Each fragment is alone in its cell on a clean face, where a film that grows is crowded and rough. Energies are electronic, with no zero-point energy unless they say so. The slab is Co30Si60, with its lowest 54 atoms held, in a cell of 1.21 nm² by 25 Å, with a dipole correction. Its k-mesh is 2×2 shifted for structures and 3×3 shifted for energies, which are extrapolated from a Gaussian smearing of 0.2 eV. Each energy had a search for lower electronic states. rev-vdW-DF2's also tested for a magnet, and the other methods have spin only where it found one. Wavenumbers are with the slab held still, so by the reduced mass the stretch of a bond to one of its atoms is too low, by up to about half where that atom is much the lighter. Reactants and products are each at their lowest found, and apart, from runs that aren't among those timed here. Atoms count as bonded within 1.22 times the sum of their covalent radii plus 0.1 Å, and hollows of different stacking aren't told apart.", "search": "The learned potential PET-MAD began 18 scans and 40 guesses with the bonds half made, and refined the lowest, which it also tried at 24 other places. Another learned potential climbed from 32 copies of the lowest tops. DFT tried 2 of the lowest paths, and a lower one may exist. Moves between sites and conformers are taken to be faster than the step. One calculator jumped between all these structures, which is the likely cause of any warning on its trajectory's energy.", "known_errors": ["Against 15 barriers of small molecules on Ru, Rh, Ir and NiAl, derived from measurements (three are those of functionals that match molecular beams, one of them RPBE), the mean absolute error was 0.41 eV (46% of the mean size) in rev-vdW-DF2, 0.50 (55%) in r²SCAN+rVV10, 0.35 (39%) in optB88-vdW and 0.16 (18%) in RPBE. On average rev-vdW-DF2 put the 7 from the gas 0.56 eV (77%) too low, the 5 splittings on the surface 0.29 eV (31%) too low and the 3 recombinations 0.28 eV (22%) too high. In rev-vdW-DF2, 29 differences between them of over 0.2 eV (0.87 on average) were 58% off, and 86% had the right sign. So rev-vdW-DF2 missed our pass mark (0.2 eV and 25%, with differences under 50% off and 85% right in sign). RPBE met it. Trends between faces are barely tested. No measured case had a halogen, a precursor or a large ligand, or was on Mo or a silicide.", "A random 162 steps were searched again on PET-MAD alone, about three times as hard and from another seed. In rev-vdW-DF2 its top was over 0.1 eV lower (about 14% of a typical barrier) in 24, and that much higher in 11. Only 10 of the lower ones were converged saddles that lead to the products, and those were at most 0.5 eV lower.", "As a test of the program alone, VASP made r²SCAN+rVV10 single points on the same structures for 1099 steps of smaller fragments without spin. Its barriers differed from our DFT code's by a mean 0.004 eV (0.6% of their mean size), and by at most 0.03."], "outcome": "The top is a saddle that was converged on DFT's forces, with a negative curvature along its mode. DFT relaxations from its two sides gave the structures before and after it. Those could stop at 0.05 eV/Å, so either may be a shelf and no true minimum. It's the highest point of a path of several stages, not all of which DFT followed. This stage only stretches the bond past its limit, and the step then ends over a later saddle, 0.07 eV lower in rev-vdW-DF2.", "top_above_the_reactants_eV": {"rev-vdW-DF2": 0.36, "r²SCAN+rVV10": 0.41, "optB88-vdW": 0.35, "RPBE": 0.38, "range": "0.06 eV, 16% of their mean size (0.06 eV without RPBE)"}, "reaction_energy_eV": {"rev-vdW-DF2": 0.1, "r²SCAN+rVV10": 0.01, "optB88-vdW": 0.22, "RPBE": -0.18, "range": "0.40 eV, 314% of their mean size (0.21 eV without RPBE)", "signs": "differ, but only by RPBE's"}, "rates": {"about": "By transition-state theory, at kT/h over the highest in free energy of the top and the two sides, with no tunnelling, diffusion or count of equivalent paths. Where two fragments meet, a constant is per site, and is to be multiplied by both coverages. The adsorbate's atoms vibrate harmonically on a rigid slab, with imaginary modes and those under 50 cm⁻¹ raised to that, which understates the entropy of what is loosely bound.", "°C": [200, 300, 400], "forward": {"rev-vdW-DF2_zero_point_change_to_the_top_eV": -0.01, "rev-vdW-DF2_prefactor_over_the_top_at_300_°C_per_s": "3.9e+12", "log10_rate_constant_per_s": {"rev-vdW-DF2": [8.9, 9.5, 10.0], "r²SCAN+rVV10": [8.3, 9.0, 9.6], "optB88-vdW": [9.0, 9.6, 10.1], "RPBE": [8.6, 9.3, 9.8], "range": [0.7, 0.6, 0.5], "range_without_RPBE": [0.7, 0.6, 0.5]}}, "backward": {"rev-vdW-DF2_zero_point_change_to_the_top_eV": 0.0, "rev-vdW-DF2_prefactor_over_the_top_at_300_°C_per_s": "3.0e+11", "log10_rate_constant_per_s": {"rev-vdW-DF2": [8.7, 9.2, 9.5], "r²SCAN+rVV10": [7.1, 7.9, 8.4], "optB88-vdW": [10.1, 10.4, 10.5], "RPBE": [5.5, 6.5, 7.3], "range": [4.6, 3.9, 3.2], "range_without_RPBE": [3.0, 2.5, 2.1]}}}, "in_rev-vdW-DF2": {"apart": {"SiIOC(CH3)(CHC(CH3)(O))*": "C to 1 Co (×2); O to 1 Si (×2); C to 1 Si; Si to 1 Co and 2 Si", "SiOC(CH3)(CHC(CH3)(O))*": "C to 1 Co; O to 1 Si; Si to 2 Co and 4 Si", "I*": "I to 1 Co and 1 Si"}, "along_the_path": {"before": {"eV_against_the_top_on_the_structures_mesh": -0.32, "parting_Si15–I16_Å": 2.48, "bonded": "C to 1 Co (×2); O to 1 Si; C to 1 Si; Si to 1 Co and 2 Si"}, "top": {"eV_against_the_top_on_the_structures_mesh": 0.0, "parting_Si15–I16_Å": 2.72, "bonded": "C to 1 Co (×2); O to 1 Si; C to 1 Si; Si to 1 Co and 1 Si; I to 1 Co"}, "after": {"eV_against_the_top_on_the_structures_mesh": -0.08, "parting_Si15–I16_Å": 3.38, "bonded": "C to 1 Co (×2); O to 1 Si; C to 1 Si; Si to 1 Co and 2 Si; I to 1 Co"}}, "at_the_top": {"bonds_to_the_slab_Å": {"C5–Co(s)": [2.22], "O6–Si(s)": [1.72], "C7–Co(s)": [2.09], "C9–Si(s)": [2.03], "Si15–Co(s)": [2.18], "Si15–Si(s)": [2.43], "I16–Co(s)": [3.06]}, "own_bonds_Å": {"C1–C5": 1.5, "C5–O6": 1.4, "C5–C7": 1.41, "C7–C9": 1.51, "C9–C10": 1.52, "C9–O14": 1.46, "O14–Si15": 1.64, "Si15–I16": 2.72}, "bader_charge_e": -1.29, "bader_charges_e": {"C1": 0.04, "C5": 0.41, "O6": -1.31, "C7": -0.12, "C9": -0.03, "C10": 0.03, "O14": -1.36, "Si15": 1.22, "I16": -0.33}, "work_function_eV": {"clean": 5.09, "with_it": 4.62}, "d_band_centre_of_the_bonded_atoms_when_clean_eV": -1.17, "largest_move_of_a_slab_atom_Å": 0.37, "wavenumbers_cm-1": "36i 39 85 110 122 135 164 176 178 225 235 253 265 278 290 313 362 422 466 491 575 622 704 796 847 883 940 994 1002 1019 1049 1116 1139 1253 1346 1354 1404 1414 1419 1427 1449 2921 2925 2990 2998 3017 3032 3040", "structure_Å": "C1 0.00 0.00 2.88; H2 -0.70 0.82 3.10; H3 0.90 0.41 2.39; H4 0.32 -0.47 3.83; C5 -0.64 -1.07 2.04; O6 0.29 -2.04 1.66; C7 -2.02 -1.32 2.13; H8 -2.58 -0.57 2.70; C9 -2.76 -2.64 2.04; C10 -2.26 -3.71 3.01; H11 -2.82 -4.64 2.87; H12 -1.19 -3.91 2.83; H13 -2.39 -3.35 4.04; O14 -4.14 -2.36 2.41; Si15 -5.57 -2.01 1.71; I16 -6.90 0.03 2.91; Co(s) -1.75 -0.71 0.15; Si(s) 0.01 -2.39 0.00; Si(s) -2.35 -3.18 0.12; Co(s) -6.68 -2.86 0.04; Si(s) -6.05 -0.55 -0.17; Co(s) -7.93 0.70 0.10"}}, "run_times": ["a search for a fragment's poses with the learned potential PET-MAD (106 atoms): 2,296 s on 16 vCPUs (Intel Xeon).", "a search for a step's saddles with the learned potential PET-MAD (106 atoms): 2,670 s on 16 vCPUs (AMD EPYC).", "rev-vdW-DF2 search for a saddle and its ends in our DFT code, with the learned potential PET-MAD choosing the steps, 3 runs (106 atoms): 1,223 to 1,898 s each on 16 vCPUs (AMD EPYC, Intel Xeon).", "rev-vdW-DF2 relaxation of a slab in our DFT code (90 atoms): 25 s on 16 vCPUs (AMD EPYC).", "rev-vdW-DF2 single point on a slab in our DFT code, with a search for lower electronic states, 3 runs (90 to 106 atoms): 59 to 470 s each on 16 vCPUs (AMD EPYC, Intel Xeon).", "r²SCAN+rVV10 single point on a slab in our DFT code, with a search for lower electronic states, 2 runs (90 to 106 atoms): 132 to 150 s each on 16 vCPUs (AMD EPYC).", "optB88-vdW single point on a slab in our DFT code, with a search for lower electronic states, 2 runs (90 to 106 atoms): 81 to 154 s each on 16 vCPUs (AMD EPYC, Intel Xeon).", "RPBE single point on a slab in our DFT code, with a search for lower electronic states, 2 runs (90 to 106 atoms): 38 to 81 s each on 16 vCPUs (AMD EPYC, Intel Xeon).", "searches for saddles and their ends with a learned potential, and not DFT (106 atoms): 22 s on one shared H100.", "rev-vdW-DF2 force constants of an adsorbate by finite differences in our DFT code, 3 runs (106 atoms): 452 to 591 s each on 16 vCPUs (AMD EPYC)."]}